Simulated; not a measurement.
{"formula": "Cs2PbO3", "space_group": "Cmcm", "property": "electric field gradients and quadrupole couplings", "method": {"name": "r²SCAN", "program": "dft", "known_error": "In our tests on 74 crystals, 83 quadrupole couplings of various elements lay typically 10% from the measured ones, and within 25% four times in five, though small ones can be far off."}, "notes": ["The gradients are for atoms at rest. Vzz is the tensor's principal value of largest size. A coupling is the size of eQVzz/h, for the isotope's tabulated quadrupole moment Q (Stone, IAEA, INDC(NDS)-0833, 2021). A site's number counts its element's sites in the structure's order.", "Spin–orbit coupling is left out, which can move the gradients at and beside Pb. In our tests it moved some heavy elements' by next to nothing, and Bi's in Bi₂Se₃ by over half.", "We haven't compared a gradient at Pb with measurement, so the known error doesn't cover it.", "The remaining notes are on the crystal's structure and ground state.", "The gap in r²SCAN is typically 20 to 30% too narrow, by our tests."], "structure": {"cell": {"a": 11.381, "b": 7.843, "c": 6.087}, "sites": [["Cs", "8g", 0.1627, 0.1459, 0.25], ["Pb", "4c", 0, 0.5889, 0.25], ["O", "4c", 0, 0.849, 0.25], ["O", "8e", 0.3757, 0, 0]], "relaxed_in": "r²SCAN", "starting_structure": "a calculated one from the Materials Project"}, "values": {"sites": {"Cs": {"Vzz_1e21_V_per_m2": -5.93, "asymmetry": 0.3, "isotope": "133Cs", "quadrupole_coupling_size_MHz": 0.491, "highest_NQR_line_MHz": 0.104}, "Pb": {"Vzz_1e21_V_per_m2": -15.8, "asymmetry": 0.73}, "O1": {"Vzz_1e21_V_per_m2": 13.5, "asymmetry": 0.01, "Vzz_axis": "along b (towards a neighbouring Pb)", "isotope": "17O", "quadrupole_coupling_size_MHz": 8.37, "highest_NQR_line_MHz": 2.51}, "O2": {"Vzz_1e21_V_per_m2": -8.16, "asymmetry": 0.75, "Vzz_axis": "at 90° to its shortest bond (to Pb)", "isotope": "17O", "quadrupole_coupling_size_MHz": 5.05, "highest_NQR_line_MHz": 1.39}}}, "ground_state": {"method": "r²SCAN", "program": "dft", "energy_above_hull_meV_per_atom": 0, "magnetic_order": "none"}, "notes_on_the_results": {"notes": ["By Löwdin's projections, O1's p orbital along the axis of Vzz holds 1.40 electrons, and the two across it 1.76 each on average; O2's p orbital along the axis of Vzz holds 1.79 electrons, and the two across it 1.56 each on average. These counts move charge from anions to cations, so they compare only between sites with like neighbours, and to about 0.03 electron. In our tests such counts followed large changes of a gradient, but not always those of about 10%."]}, "run_times": {"this_property": ["r²SCAN single point with electric field gradients (12 atoms, 144 k-points): 14 s on 4 vCPUs (AMD EPYC).", "r²SCAN single point (12 atoms, 144 k-points): 17 s on 4 vCPUs (AMD EPYC).", "Together these used 2.1 vCPU-minutes."]}}